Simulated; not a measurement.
{"formula": "CaMgPt4", "space_group": "F-43m", "property": "orbital make-up of the electronic states", "method": {"name": "r²SCAN, with Löwdin's projections of the states", "program": "our DFT code", "known_error": "In our tests on 61 crystals, our DFT code and VASP agreed within 0.05 eV on a centre and 1 point on a share nine times in ten, but another choice of orbitals often changes a share by 10 to 60% of itself, and typically moves a centre by 0.1 eV, or by 0.3 for an early metal's d and 0.7 for a metal's p."}, "notes": ["Our DFT code projects the states on free atoms' orbitals, made orthogonal by Löwdin's method, and our own script averages over energy, so counts and shares are approximate.", "A shell's centre is the mean energy of the middle 80% of its filled states, over all its element's atoms, and its marks are the means around their 10% and 90% points. Its count includes its share of the bonds, so a formally empty shell has one too.", "Energies are from the Fermi level, and states are counted down to −12 eV. A shell may have gaps between its marks, so its centre is a mean and needn't be a level. Weight in a distant band can pull a mark far out, and the centre too.", "Densities of states are of both spins, and are converged to about 5%, except beside narrow peaks and in dips. Those at the Fermi level are averaged over about 0.1 eV, so beside a steep edge they take in its tail.", "The rest of the states lies in shells that aren't named, such as most elements' outer s, or in no orbital, as between the atoms. Most metals' empty p shells aren't projected on, so their neighbours' counts and shares take in part of that weight.", "The empty d shell of Ca is projected on for the shares, and not for the counts.", "The d shell of Ca is wide enough to take in part of the neighbours' states, so its weight at the Fermi level can be too high.", "These states are calculated without spin–orbit coupling, which would split Pt 5d."], "values": {"filled_shells": {"Pt 5d": {"electrons_per_atom": 9.1, "centre_eV": -3.4, "lower_mark_eV": -5.6, "upper_mark_eV": -1.2}}, "states_at_the_fermi_level_per_eV_per_atom": 1.0, "mean_states_per_eV_per_atom_in_ranges_from_the_fermi_level": {"−1.5 to 0 eV": 0.61, "−0.3 to 0 eV": 0.69, "0 to 0.3 eV": 0.64, "0 to 1.5 eV": 0.44}, "shares_at_the_fermi_level_percent": {"Pt 5d": 56, "Ca 3d": 13, "the rest": 31}, "states_at_the_fermi_level_per_eV_per_atom_of_its_element": {"Ca 3d": 0.76, "Pt 5d": 0.85}}, "structure": {"cell": {"a": 7.548}, "sites": [["Ca", "4a", 0, 0, 0], ["Mg", "4c", 0.25, 0.25, 0.25], ["Pt", "16e", 0.6246, 0.6246, 0.6246]], "relaxed_in": "r²SCAN", "starting_structure": "a calculated one from the Alexandria database"}, "ground_state": {"method": "r²SCAN", "program": "our DFT code", "energy_above_hull_meV_per_atom": 59, "magnetic_order": "none"}, "notes_on_the_results": {"notes": ["Within 1.5 eV of the Fermi level the density of states, per eV and atom and averaged over about 0.1 eV, is highest (1.09) at −1.30 eV. Within 1.5 eV of the Fermi level it is lowest (0.30) at the upper end of that range."]}, "run_times": {"this_property": ["Our DFT code, r²SCAN single point with density of states, 2 runs (6 atoms, 8×8×8 k-mesh, 15×15×15 k-mesh for the density of states): 29 s each on 4 vCPUs (AMD EPYC).", "Of these, the runs added for the analysis of the shells (methods run: r²SCAN) used 1.9 vCPU-minutes.", "Of these, the runs added for the analysis of the Fermi level (methods run: r²SCAN) used 1.9 vCPU-minutes.", "A calculation may also rest on runs that weren't added for it."]}}